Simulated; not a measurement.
{"film": "amorphous Ga–Zn oxide (Ga:Zn = 2:1)", "defect": "one H in an oxygen vacancy", "method": "Plane-wave PAW DFT in VASP 6.6.1, with the potentials In_d, Ga_d_GW, Zn, O and H, at 450 eV, in a periodic amorphous cell of about 72 metal atoms, made self-consistent at the one k-point (¼, ¼, ¼). Each run begins with a rough one in PBEsol, which in a charged cell gives a BRMIX warning, as it starts from neutral atoms. Every run is a single point at a structure that r²SCAN relaxed in our DFT code, in a cell that a learned potential had quenched. A defect's structure is a minimum from a search about one site. It needn't be the lowest there, nor its charge the stable one. The cell has one defect for about 100 O, and a uniform background cancels any charge. Its O are matched to the perfect film's by the least movement, which also names any vacant site, and a distance from the defect is from the nearest of that site and its H. r²SCAN and LAK are meta-GGAs, and HSE06 is a screened hybrid. A shift is a core electron's binding energy, as XPS sees it, less its element's mean in the perfect cell. An initial-state shift has no hole, and is that of the depth of r²SCAN's 1s level, for the metals too. A shift with the hole comes from the cost in total energy of taking an electron from one atom's O 1s, In 3d, Ga 2p or Zn 2p shell and out of the cell, while the valence electrons relax, without spin, and the atoms and the other core electrons are held. That cost less the 1s level's depth is set against its mean over eight O, or two atoms of that metal, drawn at random from the perfect cell, and the difference is added to the initial-state shift. A defect's cell is aligned with the perfect one on the levels of the half of the atoms that lie furthest from the defect. The atoms described are any hydroxyl's O, the nearest metal to any H on metal and, where electrons are trapped, the nearby metal or pair of metals whose spheres gain most s electrons in r²SCAN. Beside an H, those must also match the metals that hold the electrons in our DFT code. If that leaves no O or no metal, the most changed one is added, which is that within 4 Å whose 1s level the defect moves most, up or down. In, Ga and Zn count as bonded to O within 2.65, 2.35 and 2.5 Å, and to H within 2.45, 2.2 and 2.25, and H to O within 1.3.", "film's_making": "The film is modelled by 8 cubic, periodic and stoichiometric cells of 168 atoms, with no surface and no hydrogen of their own. A learned potential cooled each from a melt, at 10 K/ps from 1,900 to 700 K, at no pressure. r²SCAN relaxed the cells to zero pressure, though a cube keeps a shear stress of about 1 GPa, and aged them: it put a vacancy (neutral, and +2) or a proton at each O, or a hydride beside each metal atom, relaxed, undid that and relaxed again, and kept any form that was over 0.04 eV lower with no O–O or metal–metal bond. A wider search can still find lower ones. A sputtered or ALD film isn't made so, and its structure may differ.", "known_errors": "An initial-state shift can have the wrong sign beside a defect: in our first 450 or so defects, r²SCAN's hole added 0.4 to 1.0 eV at a hydroxyl, and took 0.3 to 1.0 eV from a metal with trapped electrons, 0.2 ± 0.1 from a hydride's metal and 0.1 ± 0.2 from an O beside a vacancy. Beside a charged defect that was alone, with no free carriers, the shifts would be roughly 0.2 eV higher for each positive charge and lower for each negative one, which can be 100% of them, and that isn't added. The few drawn atoms leave the zero of the shifts with a hole unsure by about 0.04 eV, or 8% of a shift of 0.5 eV. In five defects' cells, a cutoff of 600 eV or four k-points moved r²SCAN's shifts by at most 0.01 eV, or 2% of their mean size. Between gases, such shifts were within about 5% of those of PySCF with all electrons, though each metal had only two or three gases. No larger cell was tried, and no second code has repeated a film.", "lab_check": "Against hydroxyls' measured O 1s shifts in eight crystalline hydroxides and oxyhydroxides, r²SCAN's were 14% (0.16 eV) off on average, mostly too small, which passes our bar of 25%. LAK's and HSE06's were 12% off. In amorphous InGaZnO₄, ZnGa₂O₄ and ZnAl₂O₄, seven separations of O 1s from a metal's line, less the same in that metal's own oxide, were 92% (0.23 eV) off in r²SCAN, which misses that bar, though the sources themselves scatter by 0.1 to 0.3 eV. The shifts of metal–metal bonds in GaSe and InSe had the right sign and were 33% too small, but are too few for a test. No shift at a vacancy or a hydride was checked.", "series": "XPS shifts: single H atoms in oxygen vacancies in amorphous Ga–Zn oxide (Ga:Zn = 2:1)", "cell": {"name": "cell 7, site 112", "atoms_with_no_defect": "Ga48 Zn24 O96", "side_Å": 12.9, "film's_density_g/cm³": 5.08}, "charge": "−1", "hydrogen_is": "H on metal", "metals_about_the_vacant_site_in_the_perfect_film": "Ga2Zn", "atoms_within_4_Å_of_the_defect_or_described_below,_by_their_numbers_in_this_cell,_xyz_in_Å": "the vacant site: -0.70 -0.24 0.46; H 167: 0.00 0.00 0.00; Ga 41: 0.55 -1.51 0.27; Zn 51: -1.13 0.70 -0.97; O 166: -1.39 -0.60 2.11; Ga 13: -2.92 -0.87 0.96; O 86: -2.95 0.25 -0.59; O 87: 1.56 -0.83 1.84; O 107: -0.27 -2.18 -1.43; O 122: 2.23 -1.52 -0.54; O 106: -0.27 0.46 -2.71; O 108: -1.13 2.53 -0.41; O 91: -0.16 -2.89 1.33; Ga 36: 0.86 0.54 2.86; Ga 38: 0.36 2.92 0.53; O 161: 0.44 2.17 2.18; Ga 8: 0.35 -1.23 -2.90; Ga 34: -0.34 -2.08 3.08; O 137: -2.99 -2.50 -0.12; O 164: 1.86 2.74 -0.51; Ga 42: 3.37 -1.18 0.83; Zn 48: -2.43 -0.10 3.72; O 82: 0.00 -0.49 4.17; Zn 55: -4.78 -0.98 2.43", "about_this_form": ["A wider search in r²SCAN has since found a lower form at this site and charge.", "In r²SCAN this form's highest filled level lies over the conduction edge or within 0.3 eV of it, so in a larger cell the band may take its electrons.", "Its H is bonded as at charge +1, and metals nearby trap the two further electrons. Except in Ga-rich films with no In, such forms nearly always lie over their site's form at +1 in HSE06, even with the Fermi level at the conduction edge."], "atoms": [{"line": "O 1s of atom 82", "is": "the most changed O within 4 Å", "neighbours_(and_how_many_O_each_metal_has)": "Ga at 1.81 Å (4 O), Ga at 1.87 Å (4 O), Ga at 1.95 Å (5 O)", "from_the_defect_Å": 3.78, "in_the_perfect_film": "Ga at 1.89 Å (4 O), Ga at 1.91 Å (4 O), Ga at 1.92 Å (4 O), Zn at 2.41 Å (4 O)", "moved_from_there_Å": 0.33, "initial-state_shift_in_r²SCAN_eV": 0.2, "of_which_the_change_from_the_perfect_film_eV": -1.0, "shift_with_the_hole_eV": {"r²SCAN": 0.21, "LAK": 0.18, "HSE06": 0.21}}, {"line": "Ga 2p of atom 41", "is": "the nearest metal to an H on metal", "neighbours": "O at 1.87, 1.88, 1.99 and 2.00 Å; H at 1.63 Å; nearest metal Ga at 2.89 Å", "from_the_defect_Å": 1.63, "in_the_perfect_film": "O at 1.84, 1.88, 1.91, 1.97 and 2.02 Å; nearest metal Ga at 2.94 Å", "moved_from_there_Å": 0.07, "initial-state_shift_in_r²SCAN_eV": 0.02, "of_which_the_change_from_the_perfect_film_eV": 0.17, "shift_with_the_hole_eV": {"r²SCAN": -0.15, "LAK": -0.12, "HSE06": -0.18}}, {"line": "Ga 2p of atom 13", "is": "a metal with a share of the trapped electrons", "neighbours": "O at 1.91, 1.93 and 1.96 Å; nearest metal Zn at 2.37 Å", "from_the_defect_Å": 2.37, "in_the_perfect_film": "O at 1.79, 1.86, 1.86 and 1.88 Å; nearest metal Zn at 2.72 Å", "moved_from_there_Å": 0.62, "s_electrons_gained_in_r²SCAN": 0.14, "initial-state_shift_in_r²SCAN_eV": -0.51, "of_which_the_change_from_the_perfect_film_eV": -0.08, "shift_with_the_hole_eV": {"r²SCAN": -1.08, "LAK": -1.08, "HSE06": -1.19}}, {"line": "Zn 2p of atom 55", "is": "a metal with a share of the trapped electrons", "neighbours": "O at 1.93, 1.97 and 2.16 Å; nearest metal Ga at 2.37 Å", "from_the_defect_Å": 4.59, "in_the_perfect_film": "O at 1.92, 1.95, 1.98 and 2.06 Å; nearest metal Zn at 2.82 Å", "moved_from_there_Å": 0.26, "s_electrons_gained_in_r²SCAN": 0.1, "initial-state_shift_in_r²SCAN_eV": 0.12, "of_which_the_change_from_the_perfect_film_eV": 0.61, "shift_with_the_hole_eV": {"r²SCAN": -0.56, "LAK": -0.62, "HSE06": -0.68}}], "other_atoms_within_4_Å": {"columns": "the atom (and its neighbours), its distance from the defect in Å, its initial-state shift in r²SCAN, and the change in that from the perfect film, in eV", "rows": ["Zn 51 (3 O and 1 H, was 4 O) 1.65 0.40 0.47", "O 166 (Ga2Zn, was GaZn2) 1.83 -0.80 -0.16", "O 86 (Ga2Zn) 2.53 -0.04 0.17", "O 87 (Ga3) 2.55 -0.50 -0.09", "O 107 (Ga3) 2.62 0.32 -0.03", "O 122 (Ga2Zn) 2.76 -0.31 -0.18", "O 106 (Ga2Zn) 2.76 0.45 -0.13", "O 108 (GaZn2, was GaZn3) 2.80 -0.29 -0.17", "O 91 (Ga3) 2.84 -0.03 -0.46", "Ga 36 (4 O) 2.96 -0.11 -0.25", "Ga 38 (4 O) 2.99 -0.35 -0.06", "O 161 (Ga2Zn) 3.11 -0.12 -0.16", "Ga 8 (4 O) 3.17 0.36 -0.04", "Ga 34 (5 O, was 4 O) 3.23 -0.61 -0.51", "O 137 (Ga2Zn) 3.27 -0.35 -0.34", "O 164 (Ga3) 3.35 0.10 0.03", "Ga 42 (5 O) 3.66 -0.21 -0.04", "Zn 48 (3 O, was 4 O) 3.69 0.40 0.08"]}, "initial-state_shifts_in_r²SCAN_of_the_cell's_95_O": {"mean_change_from_the_perfect_film_of_the_12_within_4_Å_eV": -0.21, "greatest_eV": {"here": 0.94, "at_the_same_sites_in_the_perfect_film": 1.2}, "number_over_+0.8_eV": {"here": 2, "at_the_same_sites_in_the_perfect_film": 4}}, "rough_addition_to_the_shifts_beside_the_defect_if_it_were_alone,_with_no_background_or_free_carriers,_as_a_point_charge_in_the_film's_calculated_static_permittivity_eV": -0.26, "mean_seconds_for_one_hole_on_16_vCPUs,_with_the_last_two_starting_from_r²SCAN's_orbitals": {"the start in PBEsol": 264, "r²SCAN": 338, "LAK": 380, "HSE06": 3373}, "run_times": ["r²SCAN ground state, with core levels and field gradients, in VASP, 2 runs (168 atoms): 389 to 568 s each on 16 vCPUs (AMD EPYC).", "single points with a core hole in r²SCAN, then LAK, then HSE06, in VASP, 4 runs (168 atoms): 3,124 to 5,735 s each on 16 vCPUs (AMD EPYC, Intel Xeon).", "LAK ground state, with core levels and field gradients, in VASP (168 atoms): 576 s on 16 vCPUs (AMD EPYC).", "HSE06 ground state, with core levels and field gradients, in VASP (168 atoms): 4,197 s on 16 vCPUs (AMD EPYC)."]}